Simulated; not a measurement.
{"formula": "CaNi2Zn3", "space_group": "P6/mmm", "property": "electric field gradients and quadrupole couplings", "method": {"name": "r²SCAN", "program": "our DFT code", "known_error": "In our tests on 74 crystals, 83 quadrupole couplings of various elements lay typically 10% from the measured ones, and within 25% four times in five, though small ones can be far off."}, "notes": ["The gradients are for atoms at rest. Vzz is the tensor's principal value of largest size. A coupling is the size of eQVzz/h, for the isotope's tabulated quadrupole moment Q (Stone, IAEA, INDC(NDS)-0833, 2021).", "The gradient at Ni is less sure than the known error says. In our repeats of gradients over 0.3 × 10²¹ V/m² that passed our other checks, our DFT code's and VASP's sizes differed by over a quarter at 17 of 48 sites of Ni and 12 of 44 of Ir, against 4% of all others.", "The remaining notes are on the crystal's structure and ground state.", "A crystal with this formula and space group has been made, but this one began from another, predicted structure, and needn't have the same arrangement of atoms."], "caution": "Some of these results are doubtful; see the notes after them.", "values": {"sites": {"Ca": {"Vzz_1e21_V_per_m2": 5.18, "asymmetry": 0.0, "isotope": "43Ca", "quadrupole_coupling_size_MHz": 5.11, "highest_NQR_line_MHz": 1.09}, "Ni": {"Vzz_1e21_V_per_m2": 2.46, "asymmetry": 0.0, "isotope": "61Ni", "quadrupole_coupling_size_MHz": 9.63, "highest_NQR_line_MHz": 4.81}, "Zn": {"Vzz_1e21_V_per_m2": 7.08, "asymmetry": 0.44, "Vzz_axis": "at right angles to c", "isotope": "67Zn", "quadrupole_coupling_size_MHz": 20.9, "highest_NQR_line_MHz": 6.05}}}, "structure": {"cell": {"a": 5.219, "c": 3.912}, "sites": [["Ca", "1a", 0, 0, 0], ["Ni", "2c", "1/3", "2/3", 0], ["Zn", "3g", 0.5, 0, 0.5]], "relaxed_in": "r²SCAN", "starting_structure": "a calculated one from the Open Quantum Materials Database"}, "ground_state": {"method": "r²SCAN", "program": "our DFT code", "energy_above_hull_meV_per_atom": 19, "magnetic_order": "none"}, "notes_on_the_results": {"notes": ["At Ca and Ni, a coarser mesh of k-points may change the gradient by up to a quarter, or by 0.04 × 10²¹ V/m² where it is small.", "The remaining notes are on the crystal's structure and ground state.", "The crystal lies 19 meV per atom above another structure of this formula, one from the Materials Project in space group P6/mmm too but with its atoms arranged differently."]}, "run_times": {"this_property": ["Our DFT code, r²SCAN single point with electric field gradients, 2 runs (6 atoms): 21 s (2,304 k-points) and 40 s (5,376 k-points) on 4 vCPUs."]}}